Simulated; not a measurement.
{"formula": "CoNbO4", "space_group": "C2/m", "property": "point defect", "of": {"defect": "interstitial Nb"}, "method": {"name": "HSE06 supercell at one k-point, with the atoms held where r²SCAN left them after a search in PBEsol, and corrected for its size", "program": "VASP 6.6.1, with our DFT code for the band gap and the permittivities, and pydefect 0.10.1 for the correction"}, "notes": ["Charges from +5 to +1 were calculated, in a supercell of 96 atoms whose images lie 10.0 Å apart. There, at one mean-value k-point, away from Γ, VASP relaxed nine defect structures with PBEsol, and then, with r²SCAN, the best at each charge that the defect held. A relaxation stops, often at its first step in the second functional, once it is predicted to gain under 4 meV more in the first or 8 meV in the second, and that gain is counted. One that runs out of steps may have up to 50 meV left. The size correction (after Kumagai and Oba) uses a static permittivity of 8.9 to 18.2 by axis.", "VASP then ran HSE06 on four of the defect's structures and on the perfect cell, with the atoms held. Those are the states that were stable in r²SCAN or might become so, with any other spin that lay lowest in PBEsol but that neither of the two could hold, and the hybrid hasn't tested any other charge. The valence-band top is the perfect cell's highest level, moved by r²SCAN's step from its k-point to the true top, and the gap of 3.4 eV is HSE06's by our DFT code.", "Each charge's spin was chosen at a k-point that splits degenerate levels, and in PBEsol unless another came close there, so a higher one may be the true one. Only its likeliest places were calculated, so a lower one may have been missed. Only the nearest neighbours are listed, so longer bonds may be left out. The host's Co may turn high-spin beside a defect, which wasn't sought, so lower states may have been missed.", "HSE06 may make the gap of a non-magnetic compound of Co far too wide, as it does pyrite's by over 1 eV, so levels may lie nearer one edge or both than is given.", "The remaining notes are on the crystal's structure and ground state.", "The gap in r²SCAN is typically 20 to 30% too narrow, by our tests."], "caution": "Some of these results are doubtful; see the notes after them.", "structure": {"cell": {"a": 12.076, "b": 3.794, "c": 6.447, "beta": 107.84}, "sites": [["Co", "4i", 0.2047, 0, 0.3278], ["Nb", "4i", 0.1048, 0, 0.7371], ["O", "4i", 0.0571, 0, 0.3623], ["O", "4i", 0.1438, 0, 0.0272], ["O", "4i", 0.2635, 0, 0.6384], ["O", "4i", 0.3582, 0, 0.3021]], "relaxed_in": "r²SCAN", "starting_structure": "a measured one from the Crystallography Open Database"}, "values": {"host_band_gap_eV": 3.37, "stable_charges": null, "transition_levels": [{"charges": "+5/+4", "above_valence_band_eV": 1.24, "below_conduction_band_eV": 2.13}, {"charges": "+4/+3", "above_valence_band_eV": 2.33, "below_conduction_band_eV": 1.04}, {"charges": "+3/+1", "above_valence_band_eV": null, "below_conduction_band_eV": null}, {"charges": "+1/0", "above_valence_band_eV": null, "below_conduction_band_eV": null}]}, "ground_state": {"method": "r²SCAN", "program": "our DFT code", "energy_above_hull_meV_per_atom": 38, "magnetic_order": "none"}, "notes_on_the_results": {"notes": ["The study in r²SCAN has these doubts. At a charge of +1 no state was found that holds the electron tightly, but it may well trap itself on Co, so that charge's energy and levels aren't settled. At a charge of 0 no state was found that holds the electron tightly, but it may well trap itself on Co, so that charge's energy and levels aren't settled. Whether a charge more negative than +2 is stable isn't known, since that turns on an energy that this method can't give. The hybrid ran only on its structures, so a level beside a charge of +1 and 0 isn't settled here either.", "As the Fermi level rises through the gap, the defect's charge seems to go from +5 to +4, then +3, then +1, then 0. (+5/+4) lies 1.24 eV above the valence-band top and 2.13 eV below the conduction-band bottom. (+4/+3) lies 2.33 eV above the valence-band top and 1.04 eV below the conduction-band bottom. (+3/+1) isn't settled: at a charge of +2, its electron might trap itself in so polar a crystal, and no distortion that would trap it was calculated. The charge of +1 may not be stable at all, since the state at a charge of +2 may lie lower. (+1/0) isn't settled: at a charge of 0, its electron might trap itself in so polar a crystal, and no distortion that would trap it was calculated. It isn't known whether the defect can turn negative.", "Counting from the valence-band top, the study from r²SCAN's energies, in the same gap, has (+5/+4) at 1.25 eV; (+4/+3) at 2.17 eV; (+3/+1) unsettled at 3.01 eV; (+1/0) not settled. Not all of that study's levels are settled.", "At a charge of +3, it has 7 O at 2.04 to 2.32 Å. At a charge of +4, with one unpaired electron and 76% of the atoms' spin on one Nb and two Co, it has 7 O at 2.03 to 2.30 Å. At a charge of +1, it has 7 O at 2.11 to 2.29 Å. At a charge of +5, it has 7 O at 2.02 to 2.44 Å.", "At a charge of +3, HSE06 leaves a force of 1.3 eV/Å, net of any in the perfect cell, on an atom, so that state might gain up to some tenths of an eV by relaxing. At a charge of +1 a carrier has a wide orbital, which in so small a cell gains up to 0.12 eV too much by exchange with itself, so it may be bound that much less.", "Where Nb has a partly filled d or f shell, its levels are less sure, since its structures and spins come from semilocal functionals, and a hybrid too can misplace such a shell. This method has missed carriers that trap themselves on low-spin Co in its oxides, so it may miss one on Co here, and a level near a band edge may in truth be deeper. At a charge of +5 the correction for the cell's size is 4.0 eV. It takes the charge as a point, and hasn't been tested here at so high a charge, so what rests on that state is less sure than usual.", "These further numbers aren't settled. By HSE06's own states, at +5, +4, +3 and +1, (+3/+1) lies 0.79 eV below the conduction-band bottom. The energy of so spread an electron depends on the cell. At its one k-point, the perfect crystal's lowest empty level lies 0.00 eV above the conduction-band bottom, and the electron gains up to 0.12 eV by exchange with itself.", "The remaining notes are on the crystal's structure and ground state.", "Learned potentials relaxed some other structures of this formula and put them higher, and DFT didn't calculate them, so one may still be lower."], "on_the_method": {"known_error": "This sort of defect wasn't checked systematically, but donors' levels deeper than 0.1 eV were 0.3 eV from measured ones on average, and anion vacancies' 0.5 eV."}}, "run_times": {"this_property": ["Our DFT code, r²SCAN single point (12 atoms, 72 k-points): 6 s on 4 vCPUs (AMD EPYC).", "Our DFT code, HSE06 single point with band energies (12 atoms, 135 k-points, bands at 4 k-points): 2.2 min on 16 vCPUs (AMD EPYC).", "Our DFT code, r²SCAN single point with band energies (12 atoms, 128 k-points, bands at 4 k-points): 12 s on 4 vCPUs (AMD EPYC).", "Our DFT code, r²SCAN DFPT Γ-point phonons, permittivity and Born charges with their ground state (12 atoms, 160 k-points, further k-points of its own for the field's response): 1.7 min on 16 vCPUs (AMD EPYC).", "pydefect, finite-size charge corrections, 17 runs: 2 to 4 s each on 4 vCPUs, summing to 43 s.", "Its runs, timed or not, include those on the perfect crystal, and the semilocal search for the defect's structures."]}}